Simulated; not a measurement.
{"formula": "Ag2Mg2TeO6", "space_group": "C2/m", "property": "dielectric response", "method": {"name": "r²SCAN perturbation theory, at 0 K", "program": "dft", "known_error": "In our tests against measurements, in r²SCAN, electronic permittivities under 5, in transition metals' compounds, were typically 10% off (4 crystals), and static ones under 20 were 4% off (85, mostly measured at room temperature)."}, "notes": ["The indices and the reflectance, at normal incidence, hold well below the gap and above the vibrations, and the polarisability is by Clausius and Mossotti's relation. A single permittivity is a mean over directions, and the single index and the reflectance follow from the mean electronic permittivity. The principal indices are listed lowest first, and the birefringence is their spread.", "Tensors have x along a and y in the plane of a and b, and a Born tensor is that of the atom at its site's listed position, with a row for each direction of the field. An element's sites are numbered in the structure's order.", "The listed frequencies are harmonic, at Γ and transverse, with each degenerate set given once. Stability away from Γ wasn't calculated.", "The values leave out spin–orbit coupling.", "The remaining notes are on the crystal's structure and ground state.", "r²SCAN puts Cu's and Ag's filled d levels too high, so such a compound's gap is typically 0.8 to 1.5 eV too narrow, and can close."], "values": {"static_permittivity": 6.77, "electronic_permittivity": 3.65, "ionic_permittivity": 3.11, "refractive_index": 1.91, "principal_refractive_indices": [1.863, 1.918, 1.95], "birefringence": 0.087, "reflectance_below_the_gap": 0.098, "electronic_polarisability_Å3_per_formula_unit": 17.0, "static_permittivity_tensor": [[7.11, 0, -0.7], [0, 7.51, 0], [-0.7, 0, 5.67]], "electronic_permittivity_tensor": [[3.51, 0, -0.11], [0, 3.68, 0], [-0.11, 0, 3.76]], "born_charges_e": [{"site": "Ag", "mean": 1.06, "tensor": [[0.65, 0, -0.06], [0, 0.72, 0], [0.09, 0, 1.83]]}, {"site": "Mg", "mean": 2.01, "tensor": [[2.36, 0, -0.01], [0, 2.22, 0], [0.17, 0, 1.46]]}, {"site": "Te", "mean": 4.65, "tensor": [[4.27, 0, -0.27], [0, 5.17, 0], [-1.07, 0, 4.5]]}, {"site": "O1", "mean": -1.75, "tensor": [[-2.09, 0, 0.08], [0, -1.69, 0], [-0.15, 0, -1.45]]}, {"site": "O2", "mean": -1.83, "tensor": [[-1.53, -0.31, 0.06], [-0.27, -1.92, 0.28], [0.21, 0.37, -2.04]]}], "infrared_active_frequencies_cm-1": [67, 77, 191, 234, 353, 355, 369, 403, 418, 433, 441, 495, 621, 629, 684], "permittivity_that_each_adds": [0.23, 0.19, 0.02, 0.12, 0.01, 0.01, 0.2, 0.38, 0.07, 0.68, 0.57, 0.12, 0.06, 0.37, 0.09], "other_optical_frequencies_cm-1": [67, 91, 150, 196, 306, 328, 360, 392, 394, 474, 529, 534, 595, 622, 685], "highest_polar_longitudinal_frequency_cm-1": 736}, "structure": {"cell": {"a": 5.293, "b": 9.196, "c": 6.321, "beta": 99.27}, "sites": [["Ag", "4g", 0, 0.1628, 0], ["Mg", "4h", 0, 0.3368, 0.5], ["Te", "2c", 0, 0, 0.5], ["O", "4i", 0.3354, 0, 0.6591], ["O", "8j", 0.1211, 0.1581, 0.3338]], "relaxed_in": "r²SCAN", "starting_structure": "a calculated one from the Alexandria database"}, "ground_state": {"method": "r²SCAN", "program": "dft", "energy_above_hull_meV_per_atom": 17, "magnetic_order": "none"}, "notes_on_the_results": {"notes": ["Of the 3.11 that the ions add to the mean permittivity, 0.68 comes from the vibration at 433 cm⁻¹ (kinetic energy 64% O, 19% Mg and 15% Te), 0.57 from that at 441 cm⁻¹ (81% O and 14% Te) and 0.38 from that at 403 cm⁻¹ (73% O and 27% Mg). The lowest vibration that adds 0.1 or more is at 67 cm⁻¹ (55% Ag, 22% Te and 14% O), and adds 0.23. The polar vibrations' mean frequency, weighted by what each adds and taken over inverse squares, is 177 cm⁻¹.", "The lowest optical vibration's kinetic energy is 99% Ag, and the highest one's 100% O.", "The structure's symmetry forbids piezoelectricity."]}, "run_times": {"this_property": ["r²SCAN DFPT Γ-point phonons, permittivity and Born charges with their ground state (11 atoms, 100 k-points, further k-points of its own for the field's response): 41 s on 16 vCPUs (AMD EPYC)."]}}